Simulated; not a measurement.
{"formula": "BaCdPF", "space_group": "P4/nmm", "property": "refractive index and optical absorption", "method": {"name": "r²SCAN by independent particles, moved to HSE06's gap, without excitons, local fields, phonons or spin–orbit coupling", "program": "dft", "known_error": "In our tests on 54 crystals with direct gaps over 1.2 eV, it missed the refractive index measured below the gap by 3% on average, while Abbe numbers were about a quarter too high, and absorption near the edge was often only half the measured."}, "notes": ["The onsets share the error of HSE06's gap. In our tests on 150 semiconductors to which it gave 1 to 4 eV, HSE06 missed the measured gap by 0.3 eV on average, and was up to about 1 eV too narrow in ionic ones.", "The remaining notes are on the crystal's structure and ground state.", "The gap in r²SCAN is typically 20 to 30% too narrow, by our tests."], "caution": "Some of these results are doubtful; see the notes after them.", "structure": {"origin_choice": 2, "cell": {"a": 4.347, "c": 9.529}, "sites": [["Ba", "2c", 0.25, 0.25, 0.3419], ["Cd", "2a", 0.75, 0.25, 0], ["P", "2c", 0.25, 0.25, 0.831], ["F", "2b", 0.75, 0.25, 0.5]], "relaxed_in": "r²SCAN", "starting_structure": "a calculated one from the Materials Project"}, "values": {"refractive_index_at_long_wavelengths": 2.61, "electronic_permittivity": 6.79, "refractive_index_at_589_nm": 2.91, "refractive_index_at_589_nm_by_polarisation": {"across c": 3.01, "along c": 2.71}, "birefringence_at_long_wavelengths": 0.168, "birefringence_at_589_nm": 0.299, "abbe_number": null, "onset_of_direct_absorption_at_1_per_μm_eV": 2.41, "onset_above_band_gap_eV": 0.54, "onset_of_direct_absorption_at_10_per_μm_eV": 2.9, "direct_absorption_at_589_nm_per_μm": 0.037, "efficiency_of_an_ideal_solar_cell_0.5_μm_thick_by_direct_absorption_percent": 10.7}, "ground_state": {"method": "r²SCAN", "program": "dft", "energy_above_hull_meV_per_atom": 0, "magnetic_order": "none"}, "notes_on_the_results": {"notes": ["Every transition is moved up by 0.41 eV, which makes the least direct gap 1.87 eV, as in HSE06. That is also its band gap.", "The transition across r²SCAN's least direct gap, at Γ, is forbidden or nearly so: its Kane energy 2|p|²/m is under 0.01 eV. The first transition at that point whose mean Kane energy is 1 eV or more lies 0.52 eV higher.", "Direct absorption that is under 1 per μm, but can still matter in a thick piece, begins at the least direct gap of 1.87 eV.", "Some polarisation reaches 1 per μm at 2.39 eV, and at 3.01 eV all of them do, a spread of 0.62 eV. By axis, it is first reached at 2.39 eV across c and 3.01 eV along c.", "Up to 9 eV, the mean ε₂, smoothed, has peaks of 14 at 4.1 eV and 11 at 5.1 eV.", "Light of 589 nm lies above the direct gap, so the index there is the real part of a complex one, which we haven't tested and which can change fast with the wavelength. The mean index rises by 0.3369 from 656 to 486 nm, for an Abbe number of 5.7, which doesn't count, since the crystal absorbs at or near those wavelengths.", "Sunlight (AM1.5G) offers 17.8 mA/cm² above the band gap of 1.87 eV, of which a film 500 nm thick on a mirror, with no reflection at its front, absorbs 7.6. With only the radiative loss of a perfect absorber with that gap, a film's efficiency would be 10.7%."]}, "run_times": {"this_property": ["HSE06 single point (8 atoms, 72 k-points): 12 s on 16 vCPUs (AMD EPYC).", "r²SCAN single point with independent-particle optics, 2 runs (8 atoms, 100 k-points): 8 s (1 k-point for the optics, 23 empty bands) and 77 s (45 empty bands) on 4 vCPUs (AMD EPYC).", "Together these used 8.9 vCPU-minutes."]}}